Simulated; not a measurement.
{"formula": "BaBiBS4", "space_group": "C2/m", "property": "point defect", "of": {"defect": "interstitial H"}, "method": {"name": "r²SCAN supercell at one k-point, searched from several starting structures in PBEsol, corrected for its size, and set against HSE06's band edges", "program": "VASP 6.6.1, with our DFT code for the band edges and the permittivity, and pydefect 0.10.1 for the correction", "known_error": "Hydrogen's levels were 0.07 eV from measured ones on average in eight semiconductors; formation energies were 0.5 eV off for Schottky and Frenkel pairs, nearly all in halides, and a like calculation of neutral oxygen vacancies was 0.8 eV off."}, "notes": ["Only its likeliest places were calculated, so a lower one may have been missed. Only the nearest neighbours are listed, so longer bonds may be left out. In such a compound of Bi, HSE06's gap may be too wide as well as too narrow, and the levels' depths err with it. The edges' error also passes into the formation energies of charged states, and of those with a shallow or localised carrier.", "The remaining notes are on the crystal's structure and ground state.", "Without spin–orbit coupling, the gap in r²SCAN of a compound of Pb, Bi or Po can be far wider than the real one, as it is in PbTe and Bi₂Te₃.", "With spin–orbit coupling a gap in r²SCAN is usually too narrow, so it needn't be nearer the real one than the gap without."], "structure": {"cell": {"a": 15.173, "b": 6.269, "c": 7.676, "beta": 101.29}, "sites": [["Ba", "4i", 0.1805, 0, 0.1905], ["Bi", "4i", 0.4515, 0, 0.2419], ["B", "4i", 0.1041, 0, 0.656], ["S", "4i", 0.0348, 0, 0.82], ["S", "4i", 0.3397, 0, 0.9546], ["S", "8j", 0.1395, 0.2477, 0.5708]], "relaxed_in": "r²SCAN", "starting_structure": "a measured one from the Crystallography Open Database"}, "values": {"host_band_gap_eV": 2.79, "stable_charges": [1, -1], "transition_levels": [{"charges": "+1/-1", "above_valence_band_eV": 1.75, "below_conduction_band_eV": 1.04}], "formation_energy_with_fermi_level_at_valence_band_top_eV": {"+1": -0.59, "-1": 2.9}, "formation_energy_with_fermi_level_in_mid_gap_eV": 0.8, "growth_for_these_energies": {"favours_the_defect": "most", "chemical_potentials_from_elements_at_0_K_eV": {"H": -0.71}, "in_equilibrium_with": ["H₂ gas at 1000 K and 1 bar"]}}, "ground_state": {"method": "r²SCAN", "program": "our DFT code", "energy_above_hull_meV_per_atom": 0, "magnetic_order": "none"}, "notes_on_the_results": {"notes": ["Charges from +1 to −1 were calculated, in a supercell of 56 atoms whose images lie 9.9 Å apart. There, at one mean-value k-point, away from Γ, VASP relaxed ten defect structures with PBEsol, and then, with r²SCAN, the best at each charge that the defect held. A relaxation stops, often at its first step in the second functional, once it is predicted to gain under 4 meV more in the first or 8 meV in the second, and that gain is counted. One that runs out of steps may have up to 50 meV left. The size correction (after Kumagai and Oba) uses a static permittivity taken as 8 to over 200 by axis. In our DFT code's perturbation theory with r²SCAN a polar vibration is too near zero in frequency to fix the permittivity, and that vibration is taken as real and very soft.", "Aligned by the mean electrostatic potential, HSE06's valence-band top lies 0.34 eV below r²SCAN's, and its conduction-band bottom 0.11 eV above r²SCAN's, whose gap is 2.34 eV with the supercell's settings. These values leave out spin–orbit coupling, which narrows the ground state's gap by 0.31 eV. Unless it is said below, a deep level stays put while those edges move, so its depth changes by that edge's shift.", "The level (+1/−1) takes more than one electron at once (negative U), and there the charge 0 lies 0.14 eV higher with its electron self-trapped (and its self-interaction taken out).", "At a charge of +1, it has 1 S at 1.35 Å. At a charge of −1, it has 2 B at 1.35 Å.", "The following capture's numbers are only for information, and aren't settled, since one of its two states is never stable. At a charge of 0 the defect can capture a hole from the valence-band top, which frees 1.89 eV. The atoms then rearrange, by 8.1 amu^½ Å in mass-weighted distance, and give 1.06 eV to phonons, so the emission peaks at 0.83 eV. Of that relaxation, 0.27 eV is the correction for the cell's size, mostly for the ions' polarisation beyond it. The motion and its forces are only those within the cell. An atom moves by 1.5 Å or more, so that distance is too long if a like site lies nearer. By the forces that set off that motion, the phonons' mean energy is 19 meV, and so the Huang–Rhys factor is 56. That makes the band 0.33 eV wide at half its height in the cold, and 0.56 eV at 300 K. The two states' parabolas cross 0.16 eV up, which is the classical barrier to capture without light. Any error in HSE06's gap passes into these energies. This capture is at the level (+1/0), 1.89 eV above the valence-band top and 0.90 eV below the conduction-band bottom. That isn't among the levels above, since the state at a charge of 0 misses being stable by 0.14 eV where it comes nearest. In that state the electron traps itself. 62% of its orbital is on one Bi, with 6% on one S nearby. The Bi's 5 bonds to S, of 2.64 to 3.11 Å, change by between −0.08 and +0.52 Å. The Bi moves 0.25 Å relative to those neighbours. Farther out, one H at 3.24 Å moves most, by 1.51 Å outwards.", "With the Fermi level at the valence-band top, the formation energy is 1.30 eV at a charge of 0. By these runs that charge is never stable.", "H₂ is taken as no richer than at 1000 K and 1 bar, and all else is at 0 K. Steam and hydrogen's other gaseous compounds are counted only as solids at 0 K, so in a crystal that hydrogen reduces easily the true formation energy is higher. With the Fermi level less than 0.59 eV above the valence-band top its energy is below zero, so it would form until it had pushed the Fermi level back."]}, "run_times": {"this_property": ["Our DFT code, r²SCAN single point (14 atoms, 30 k-points): 9 s on 4 vCPUs (AMD EPYC).", "Our DFT code, HSE06 single point with band energies (14 atoms, 30 k-points, bands at 5 k-points): 3.0 min on 16 vCPUs (AMD EPYC).", "Our DFT code, r²SCAN single point with band energies (14 atoms, 64 k-points, bands at 4 k-points): 15 s on 4 vCPUs (AMD EPYC).", "Our DFT code, r²SCAN DFPT Γ-point phonons, permittivity and Born charges with their ground state (14 atoms, 48 k-points, further k-points of its own for the field's response): 59 s on 16 vCPUs (AMD EPYC).", "Our DFT code, r²SCAN DFPT Γ-point phonons with their ground state (14 atoms, 192 k-points): 82 s on 16 vCPUs (AMD EPYC).", "pydefect, finite-size charge corrections, 18 runs: 3 to 7 s each on 4 vCPUs (AMD EPYC), summing to 84 s.", "Its runs, timed or not, include those on the perfect crystal, and any on an element, but not those behind its hull of competing phases."]}}